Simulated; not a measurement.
{"formula": "CsNaTiF6", "space_group": "Pbcm", "property": "effective masses", "method": {"name": "r²SCAN without spin–orbit coupling or phonons, as the bare bands' conductivity masses, averaged over each edge's carriers at 300 K", "program": "The DFT code and BoltzTraP2 26.3.1"}, "notes": ["A carrier's mass is the harmonic mean over directions.", "The distance to the next band is the least at one k-point, among the states within 0.1 eV of the edge.", "A density-of-states mass gives the effective density of states at 300 K, and can lie under the conductivity mass where a band isn't parabolic.", "Values are capped at 50 mₑ. A heavier mass is only rough, and the interpolation's noise can make it far too light.", "Coordinates of k are in the reciprocal axes of the conventional cell.", "The remaining notes are on the crystal's structure and ground state.", "The gap of a halide in r²SCAN is typically 25 to 35% too narrow, by our tests."], "caution": "Some of these results are doubtful; see the notes after them.", "structure": {"cell": {"a": 6.591, "b": 10.915, "c": 8.315}, "sites": [["Cs", "4c", 0.1675, 0.25, 0], ["Na", "4d", 0.2964, 0.5697, 0.25], ["Ti", "4d", 0.273, 0.9233, 0.25], ["F", "4d", -0.002, 0.4751, 0.25], ["F", "4d", 0.182, 0.7606, 0.25], ["F", "4d", 0.3601, 0.0882, 0.25], ["F", "4d", 0.4522, 0.3771, 0.25], ["F", "8e", 0.2697, 0.5751, 0.5258]], "relaxed_in": "r²SCAN", "starting_structure": "a calculated one from the Materials Cloud three-dimensional crystals database, as copied in the data set Massive Atomic Diversity"}, "values": {"electron_mass_mₑ": "over 50", "electron_masses_by_direction_mₑ": {"along a": "over 50", "along c": "over 50", "along b": "over 50"}, "electron_density_of_states_mass_mₑ": 39, "effective_density_of_conduction_states_at_300_K_per_cm3": 6e+21, "conduction_bottom_at": "Γ", "distance_to_the_next_conduction_band_eV": 0.0, "hole_mass_mₑ": 14, "hole_masses_by_direction_mₑ": {"along c": 4.7, "along a": "over 50", "along b": "over 50"}, "hole_density_of_states_mass_mₑ": 15, "effective_density_of_valence_states_at_300_K_per_cm3": 1.4e+21, "valence_top_at": "zone-boundary point k = (0.5, 0, 0)", "distance_to_the_next_valence_band_eV": 0.0}, "ground_state": {"method": "r²SCAN", "program": "dft", "energy_above_hull_meV_per_atom": 0, "magnetic_order": "none"}, "notes_on_the_results": {"notes": ["Electrons, whose edge lies at Γ: 110 mₑ along a, 170 along c and 240 along b, with a harmonic mean of 160. Their density-of-states mass, with all bands and valleys, is 38.6 mₑ. At the edge's own wavevector, the next band lies 0.01 eV higher. Among the states within 0.1 eV of the edge, that vertical distance falls to zero.", "Holes, whose edge lies at the zone-boundary point k = (0.5, 0, 0): 4.74 mₑ along c, 110 along a and 410 along b, with a harmonic mean of 13.5. Their density-of-states mass, with all bands and valleys, is 14.8 mₑ. At the edge's own wavevector, the next band lies 0.01 eV lower. Among the states within 0.1 eV of the edge, that vertical distance falls to zero."], "on_the_method": {"known_error": "We have no test on bands as narrow as its electrons' and holes', whose masses depend strongly on the functional, and whose real carriers often hop as small polarons."}}, "run_times": {"this_property": ["r²SCAN single point with band energies, 5 runs (36 atoms, 24 k-points): from 14 s (bands at 24 k-points) to 72 s (bands at 320 k-points) on 16 vCPUs (AMD EPYC), summing to 3.4 min.", "BoltzTraP2, band interpolation and Boltzmann transport (36 atoms, 29 bands, 187 irreducible k-points): 8 s on 4 vCPUs (AMD EPYC).", "Together these used 54 vCPU-minutes."]}}